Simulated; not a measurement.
{"title": "On bare rutile SnO₂(110), HfCl₄ converts the oxide: one Sn atom leaves with Cl ligands, and the rest of the reagent stays", "sort": "conversion", "process": "A model of a step in thermal atomic layer etching. Materials and reagents are varied systematically, so this pair needn't be a known or workable etch.", "surface": "bare rutile SnO₂(110). The reacting atom is one of the top Sn atoms, chosen for its low coordination. It starts with 5 O as neighbours.", "notation": "Each energy is that of its equation's right side less the left, so it's negative where energy is released. What isn't in square brackets is a gas.", "series": [{"series": "On oxides, HfCl₄ converts the oxide: a metal atom leaves with Cl ligands, and the rest of the reagent stays", "what_changes": "the surface", "here": "bare rutile SnO₂(110)"}, {"series": "On the (110) face of a rutile dioxide, HfCl₄ converts the oxide: a metal atom leaves with Cl ligands, and the rest of the reagent stays", "what_changes": "the compound", "here": "SnO₂"}, {"series": "On bare rutile SnO₂(110), a reagent converts the oxide: one Sn atom leaves with Cl ligands, and the rest of the reagent stays", "what_changes": "the reagent", "here": "HfCl₄"}, {"series": "On bare rutile SnO₂(110), MCl₄ converts the oxide: one Sn atom leaves with Cl ligands, and the rest of the reagent stays", "what_changes": "the central atom M", "here": "Hf"}], "method": {"slab": "The slab was cut from the bulk crystal, with 4 trilayers, of which the lowest 2 are held. Its back is bare and relaxed. For this record DFT relaxed all but the 72 held atoms of the slab's 144 (Sn₄₈O₉₆), in a periodic cell of 11.71 by 11.71 Å at 70° (1.29 nm²) that is 32.5 Å high.", "dft": "Plane-wave PAW DFT in our DFT code, with a cutoff of 570 eV (around which the plane waves fade out), the Γ point alone, Gaussian smearing of 0.02 eV and a dipole correction. Each gas is one molecule in a box, at the same cutoff. Structures were converged on r²SCAN+rVV10's own forces, to 0.03 eV/Å unless a doubt says otherwise, by our optimiser, in which a learned potential only chooses the next point. Each energy is then a single point with a search for lower electronic states, magnetic ones included. The values in HSE06-D3(BJ), rev-vdW-DF2, RPBE and ωB97M-V are such single points on r²SCAN+rVV10's structures, and not those methods' own minima or saddles. RPBE has no dispersion term, so can put a state that dispersion binds, as it does a large adsorbed molecule, far too high.", "search": "Each changed surface was searched with the potential PET-MAD-S 1.6, learned from r²SCAN without spin, with D3(BJ) added, in 432 relaxations from random starts, short hot dynamics, ligands placed anew and hops of anions. Only forms in which every ligand is whole and bonded to some metal atom or the new centre, and no other metal atom has moved by over 1.6 Å, were counted. Those counts include a deeper search, from new starts and with more moves of anions, for the surface with 1 Hf in place of its Sn atom. Molecules' shapes and spins were searched with the learned potential OrbMol-v2. DFT relaxed the lowest one or few of each, and its own lowest is given. A lower form may exist."}, "known_errors": ["This sort of step hasn't been checked against measurements on surfaces.", "A search with twice the effort and another seed led DFT to a form of one of the changed surfaces over 0.1 eV lower in 11 of 46 repeated cases (by up to 1.33 eV). Those repeats were made without any deeper search. On halides, slabs with 1.5 to 2.1 times the atoms changed 12 cases' energies by 0.076 eV on average (2.1% of their mean size), and by at most 0.22. VASP, on the same structures and where it found the same total moments, changed 26 cases' energies by 0.035 eV on average (1.3% of their mean size), and by at most 0.18. A finer k-mesh changed 24 cases' energies by 0.007 eV on average (0.2% of their mean size), and by at most 0.08.", "With two or more ligands on the atom, one search alone can miss a far lower form. ", "Molecules and crystals passed our check of the changes between like cases, against measured or tabulated enthalpies, which include the vibrations that these energies lack. r²SCAN+rVV10's mean errors, with their shares of the enthalpies' mean size, were 0.17 eV (5%) for 19 sublimations of halides, 0.10 eV (9%) for 13 gaseous dimers and adducts, 0.31 eV (33%) for 9 gas reactions that each exchange two to four F for Cl (half of it from InF₃ alone) and 0.33 eV (35%) for 4 reactions that form gaseous acetylacetonates. In the first two groups its values mostly lie above the enthalpies. On r²SCAN+rVV10's structures the four shares were 4, 8, 50 and 52% in HSE06-D3(BJ); 11, 10, 39 and 46% in rev-vdW-DF2; 43, 42, 41 and 53% in RPBE; 4, 5, 35 and 24% in ωB97M-V.", "Energies are electronic ones, extrapolated to no smearing, with no zero-point, thermal or entropy terms and no spin–orbit coupling. They hold for this slab and coverage, and the slab's size wasn't varied for this case.", "These are differences between minima. No barrier was calculated, nor any decomposition of the ligands, and each gas is the one written molecule, though some would condense or form larger ones.", "A conversion counts from the free reagent and the bare surface, so it includes the binding of all that stays. The merely adsorbed reagent may lie far lower, so a negative value doesn't show that the oxide is etched."], "doubts": ["Binding on this face changes with the number of layers. On the bare slab, split water is bound about 0.1 eV (6%) more weakly than with five or six."], "values": [{"quantity": "energy of the conversion", "definition": "[the starting surface] + HfCl₄ → [the surface with 1 Hf in place of its Sn atom] + SnCl₄", "eV": {"r²SCAN+rVV10": -0.98, "HSE06-D3(BJ)": -1.18, "rev-vdW-DF2": -0.97, "RPBE": -0.93, "ωB97M-V": -1.24}, "agreement": "The 4 methods with dispersion agree on the sign, and span 0.27 eV, or 28% of r²SCAN+rVV10's value. RPBE, without dispersion, has the same sign as r²SCAN+rVV10."}], "states": {"about": "All of these are r²SCAN+rVV10's, unless a key names another method. An atom's number is its place in the cell, and a bonded neighbour is any atom within about 1.3 times the sum of the covalent radii. A slab's gap and edges are those of the whole thin slab at its k-points, surface states and underside included, so they aren't the material's own. Where a molecule has no bound empty level, its LUMO is a state of its box. The dipole is the whole cell's, and is positive where its positive end is on top. Numbers differ from state to state. Positions are those of the reacting atom, its ligands and their bonded neighbours, or of the atoms around a vacancy, with the vacuum along +z.", "each": [{"state": "the starting surface", "formula": "Sn₄₈O₉₆", "bonded_neighbours_Å": {"Sn116": "O104 1.98, O127 2.05, O128 2.05, O134 2.05, O133 2.05"}, "bonds_that_tie_it_to_the_surface_Å": {"Sn116": [1.98, 2.05, 2.05, 2.05, 2.05]}, "bader_charges_e": {"Sn116": 2.53}, "gap_eV": {"r²SCAN+rVV10": 1.44, "HSE06-D3(BJ)": 2.43}, "band_edges_from_the_vacuum_eV": {"r²SCAN+rVV10": {"highest_filled": -7.84, "lowest_empty": -6.4}, "HSE06-D3(BJ)": {"highest_filled": -8.65, "lowest_empty": -6.22}}, "dipole_e_Å": -0.02, "positions_Å": "O104 12.41 4.58 15.33; Sn116 12.40 4.58 17.31; O127 10.38 4.69 17.60; O128 13.00 6.52 17.60; O133 11.81 2.64 17.60; O134 14.43 4.48 17.60"}, {"state": "HfCl₄", "formula": "HfCl₄", "bonded_neighbours_Å": {"Hf1": "Cl5 2.30, Cl4 2.30, Cl2 2.30, Cl3 2.30"}, "bader_charges_e": {"Hf1": 2.39, "Cl5": -0.6}}, {"state": "the surface with 1 Hf in place of its Sn atom", "formula": "HfSn₄₇O₉₆", "other_starts_relaxed_by_dft_lie_higher_by_eV": [0.07], "bonded_neighbours_Å": {"Hf144": "O104 1.94, O126 2.07, O127 2.07, O132 2.08, O133 2.08"}, "bonds_that_tie_it_to_the_surface_Å": {"Hf144": [1.94, 2.07, 2.07, 2.08, 2.08]}, "bader_charges_e": {"Hf144": 2.72}, "gap_eV": {"r²SCAN+rVV10": 1.42, "HSE06-D3(BJ)": 2.43}, "band_edges_from_the_vacuum_eV": {"r²SCAN+rVV10": {"highest_filled": -7.81, "lowest_empty": -6.39}, "HSE06-D3(BJ)": {"highest_filled": -8.63, "lowest_empty": -6.2}}, "dipole_e_Å": -0.06, "positions_Å": "O104 12.40 4.58 15.35; O126 10.35 4.66 17.60; O127 13.03 6.54 17.61; O132 11.78 2.63 17.60; O133 14.45 4.50 17.60; Hf144 12.40 4.59 17.29"}, {"state": "SnCl₄", "formula": "SnCl₄", "bonded_neighbours_Å": {"Sn1": "Cl5 2.30, Cl4 2.30, Cl2 2.30, Cl3 2.30"}, "bader_charges_e": {"Sn1": 2.08, "Cl2": -0.52, "Cl3": -0.52, "Cl4": -0.52, "Cl5": -0.52}, "homo_lumo_gap_eV": {"r²SCAN+rVV10": 4.75, "HSE06-D3(BJ)": 5.72}, "positions_Å": "Sn1 7.69 7.36 7.66; Cl2 6.17 6.39 6.24; Cl3 7.32 9.62 7.75; Cl4 7.46 6.47 9.76; Cl5 9.82 6.96 6.89"}]}, "run_times": ["r²SCAN+rVV10 relaxation in our DFT code, with the learned potential PET-MAD choosing the steps, 3 runs (144 atoms): 63 to 78 s each on 16 vCPUs (AMD EPYC).", "r²SCAN+rVV10 single point in our DFT code, with a search for lower electronic states, 3 runs (144 atoms): 75 to 155 s each on 16 vCPUs (AMD EPYC, Intel Xeon).", "search for low forms with the learned potential PET-MAD and D3(BJ), 4 runs (144 to 147 atoms): 2,879 to 5,703 s each on 16 vCPUs (AMD EPYC, Intel Xeon).", "search for low forms with the learned potential PET-MAD and D3(BJ) (144 atoms): 1,638 s on 32 vCPUs (Intel Xeon).", "rev-vdW-DF2 single point in our DFT code, with a search for lower electronic states, 2 runs (144 atoms): 55 to 134 s each on 16 vCPUs (AMD EPYC, Intel Xeon).", "RPBE single point in our DFT code, with a search for lower electronic states, 2 runs (144 atoms): 53 to 109 s each on 16 vCPUs (AMD EPYC, Intel Xeon).", "HSE06-D3(BJ) single point in our DFT code, with a search for lower electronic states (144 atoms): 14 s on one H200.", "ωB97M-V single point in our DFT code, with a search for lower electronic states (144 atoms): 31 s on one H200.", "search for a molecule's low forms with the learned potential OrbMol-v2, 2 runs (5 atoms): 9 to 13 s each on 8 vCPUs (AMD EPYC, Intel Xeon).", "r²SCAN+rVV10 relaxation of a molecule in our DFT code, with the learned potential OrbMol-v2 choosing the steps, 2 runs (5 atoms): 17 to 20 s each on 16 vCPUs (AMD EPYC).", "r²SCAN+rVV10 single point of a molecule in our DFT code, with a search for lower electronic states, 2 runs (5 atoms): 30 to 41 s each on 8 vCPUs (AMD EPYC).", "rev-vdW-DF2 single point of a molecule in our DFT code, with a search for lower electronic states, 2 runs (5 atoms): 20 to 23 s each on 8 vCPUs (AMD EPYC).", "RPBE single point of a molecule in our DFT code, with a search for lower electronic states, 2 runs (5 atoms): 12 s each on 8 vCPUs (AMD EPYC).", "HSE06-D3(BJ) single point of a molecule in our DFT code, with a search for lower electronic states (5 atoms): 12 s on one H100.", "ωB97M-V single point of a molecule in our DFT code, with a search for lower electronic states, 2 runs (5 atoms): 11 to 16 s each on one H200.", "HSE06-D3(BJ) single point in our DFT code, with a search for lower electronic states (144 atoms): 17 s on one H100.", "ωB97M-V single point in our DFT code, with a search for lower electronic states (144 atoms): 43 s on one H100.", "HSE06-D3(BJ) single point of a molecule in our DFT code, with a search for lower electronic states (5 atoms): 11 s on one H200."]}